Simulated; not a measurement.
{"material": "amorphous Y₅₀Zr₅₀ oxide", "nominal_atomic_percent": {"O": 63.64, "Y": 18.18, "Zr": 18.18}, "how_its_cells_were_made": "The learned potential PET-MAD-S 1.6 cooled 6 melts of about 99 atoms (starting temperature 3700 to 4300 K) at 92 to 280 K/ps, with its pressure corrected to DFT's, to 45% of their starting temperature, and then to 300 K in a few ps. VASP, in r²SCAN+rVV10 without spin, then relaxed each glass's atoms and volume at 0 K. Springs kept the hot anions from pairing. So fast a quench leaves more disorder than a real glass has, and the composition may really crystallise or unmix.", "cell": "Number 3 of 6. One cell's values scatter about the glass's.", "atoms_in_the_cell": {"O": 63, "Y": 18, "Zr": 18}, "structure": {"method": "A learned potential's quench, last relaxed in r²SCAN+rVV10 by our DFT code.", "cubic_cell_side_angstrom": 10.773, "positions_angstrom": {"O": [[1.0, 4.99, 0.02], [6.28, 0.06, 2.34], [1.91, 1.69, 1.37], [4.37, 7.4, 9.77], [8.96, 10.58, 6.39], [4.12, 1.77, 6.59], [5.26, 0.82, 9.3], [3.94, 5.99, 6.04], [3.54, 2.73, 3.38], [6.77, 3.06, 1.73], [8.62, 4.84, 1.38], [9.72, 7.77, 2.24], [5.88, 7.81, 2.35], [1.96, 2.01, 9.14], [6.79, 9.15, 4.78], [1.0, 8.05, 3.83], [10.22, 4.68, 7.56], [8.79, 2.26, 3.96], [5.23, 8.25, 6.98], [7.93, 6.78, 3.76], [10.39, 2.78, 1.35], [2.7, 10.17, 2.06], [3.2, 10.26, 7.86], [5.68, 3.96, 7.16], [4.56, 2.31, 0.76], [10.25, 8.57, 8.34], [2.1, 3.55, 6.58], [3.43, 4.99, 1.09], [1.65, 8.3, 6.44], [6.43, 5.42, 9.42], [4.02, 8.17, 4.22], [2.87, 5.43, 3.66], [9.27, 4.78, 4.87], [6.88, 2.91, 9.7], [3.63, 4.73, 9.37], [5.86, 5.48, 1.18], [7.09, 8.9, 9.2], [0.8, 7.64, 0.39], [0.59, 0.01, 7.65], [4.31, 0.24, 3.78], [7.84, 2.27, 7.09], [1.65, 10.07, 10.17], [6.12, 2.55, 4.42], [1.74, 6.81, 8.7], [0.05, 2.1, 6.58], [8.53, 1.22, 1.09], [6.19, 0.07, 6.81], [9.63, 7.92, 5.68], [0.86, 2.62, 3.88], [8.92, 6.78, 10.28], [9.78, 2.73, 9.43], [0.21, 5.42, 2.7], [4.82, 9.86, 0.37], [10.51, 10.26, 1.15], [0.79, 5.81, 5.43], [2.19, 0.26, 5.4], [3.2, 7.64, 1.58], [8.86, 10.33, 3.59], [7.29, 6.48, 6.9], [5.58, 5.21, 3.97], [9.02, 0.14, 9.45], [0.58, 10.71, 3.46], [7.75, 9.03, 0.92]], "Y": [[3.32, 0.76, 10.63], [10.7, 6.76, 7.27], [0.24, 1.2, 10.59], [6.77, 7.14, 0.02], [9.53, 8.92, 10.36], [7.81, 4.53, 7.84], [0.13, 9.77, 5.43], [6.92, 0.14, 0.09], [1.33, 4.11, 8.76], [4.22, 3.83, 5.32], [7.58, 4.29, 3.44], [7.49, 0.7, 4.96], [4.86, 6.06, 7.99], [6.02, 7.07, 5.11], [7.77, 8.79, 7.07], [4.99, 9.35, 8.86], [1.71, 3.86, 2.1], [4.3, 10.04, 5.81]], "Zr": [[2.11, 1.44, 7.09], [10.0, 6.62, 4.07], [4.59, 9.41, 2.35], [10.21, 6.03, 0.91], [2.35, 1.0, 3.43], [2.48, 6.97, 5.0], [5.22, 4.08, 10.68], [9.9, 1.24, 2.73], [9.44, 1.22, 7.81], [0.16, 3.76, 5.46], [5.36, 1.92, 2.68], [5.84, 1.91, 7.72], [7.85, 8.73, 2.93], [2.64, 6.54, 10.59], [8.47, 3.08, 0.38], [4.41, 6.14, 2.48], [1.51, 9.13, 8.42], [1.05, 8.96, 1.98]]}}, "density": {"method": "The volume that VASP's r²SCAN+rVV10 gave after the learned potential's quench.", "known_error": "It was 4% from the measured density (root mean square) in 45 oxide glasses and dense films.", "g_per_cm3": 5.64}, "thermal_conductivity": {"method": "Calculated by the harmonic theory of Allen and Feldman, in r²SCAN+rVV10 without spin, by our plane-wave PAW DFT code. That relaxed the cell's atoms again at its volume, to 0.003 eV/Å, and found its force constants by perturbation theory, at 500 eV and Γ. They were interpolated to 4×4×4 wavevectors, with the long-ranged forces of the Born charges. A mode's diffusivity sums its couplings to the others by the heat flux, and we gave that sum's delta function a Gaussian's standard deviation of 1.1 meV, which is four spacings of the lower half of the modes. The modes have Bose–Einstein statistics, and the structure is frozen at every temperature. Anharmonicity, the long free paths of sound waves, any electrons' heat and a film's interfaces are left out.", "known_error": "It usually reads low, and it failed its check on films. For about 55 bulk oxide glasses at room temperature, it gave a median 0.8 of the measured value, and 0.65 to 1.1 for eight in ten. About a quarter of those were measured as diffusivities, which we multiplied by our own heat capacities. For 19 oxide and nitride films the median was 0.8 too, but that range was 0.5 to 1.6, and it predicted the changes between one laboratory's films no better than assuming none. In–Zn and In–Ga–Zn oxides read 0.45 to 0.75, and no oxide of Hf or Zr could be checked. Other temperatures are nearly unchecked, and the cold values can be much lower still, as Si₃N₄'s was at 100 K.", "at_300_k_w_per_m_k": 1.04, "along_x_y_and_z_at_300_k_w_per_m_k": [1.05, 1.05, 1.01], "by_temperature_w_per_m_k": {"100 K": 0.518, "150 K": 0.729, "200 K": 0.873, "250 K": 0.97, "300 K": 1.04, "400 K": 1.11, "500 K": 1.16, "600 K": 1.18}}, "dielectric_response": {"method": "Perturbation theory in r²SCAN+rVV10 by our DFT code, on a shifted 2×2×2 mesh, with the ions' part from the harmonic modes at Γ. One soft mode can dominate that part in a cell.", "known_error": "These weren't themselves checked against measurements. In 356 oxide cells both constants were a median 2% above those of a method in VASP, whose static constant erred by about 25% against measured oxides. That one was 1.6 to 1.8 times too high for five of nine films with much La or Zr, and only 0.4 to 0.6 of the four highest measured constants, those of Nb₂O₅, SrTa₂O₆, LaLuO₃ and a bismuth borate.", "electronic_dielectric_constant": 4.53, "static_dielectric_constant": 28.4, "mean_born_charges_e": {"O": -2.54, "Y": 3.89, "Zr": 5.01}}, "notes_on_the_results": {"remarks": ["2 of the 6 melts showed Bragg peaks at first, and ended amorphous only when cooled again, faster."]}, "run_times": ["r²SCAN+rVV10 relaxation, perturbation theory with a field and Allen–Feldman sums in our DFT code (99 atoms): 598 s on 16 vCPUs (AMD EPYC)."]}